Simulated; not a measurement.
{"material": "amorphous SiO₂/largely crystalline HfO₂ with an oxide layer of 50% Ce and 50% Sn", "family": "dipole layers between amorphous silica and largely crystalline hafnia", "design": {"dopant": "Sn", "codopant": "Ce", "share": 50}, "added_cations_1e14_per_cm2": {"Ce": 3.63, "Sn": 3.63}, "method": "Learned potentials made this structure. NEP89 quenched the two films, and PET-MAD relaxed them, and then, with every mass set to 25 u, melted the middle of the stack at 5000 K, held it at 3200 K for 4.5 ps, cooled it to 1400 K in 9 ps and then to 100 K, and relaxed it. r²SCAN at 500 eV (PAW, Γ point, dipole correction) then relaxed it for up to 12 steps, towards 0.12 eV/Å. Atoms tagged 0 stayed where the potentials put them, and those tagged 2 moved as one body. The undoped stacks' and crystalline oxides' values were calculated beforehand in the DFT code, with the same PAW files. A threshold shift is the vacuum step of a blank, which is the same stack with a layer of HfO₂, less this stack's.", "check_against_measurements": "This method missed its check: for six elements, differences between mean shifts were 0.32 V off, where 0.25 was allowed and predicting no change gives 0.44. That supports a large change's direction, and not its size. The other quantities are unchecked. No measured shift was compared for Ce. No measured shift was compared for Sn.", "limits": "There is no silicon channel, gate metal or fixed charge, and the layer was put at the interface by hand. The potentials have no explicit long-range electrostatics. PET-MAD's energies favour large dipoles more than r²SCAN's do, so it probably exaggerates differences between layers. The slab's free faces can set its gap. The melt's height is fixed by an assumed volume for each oxide, which the added thickness mostly repeats.", "note": "This is one small glass. Its step scatters from glass to glass by 0.6 to 1.2 V, depending on the layer, so only the mean of many is a prediction. A state's shares are as the DFT code divides it among the atoms, and another division would give other shares.", "zero_of_the_shifts": "The blank only adds HfO₂ to HfO₂, which should shift nothing, yet its vacuum step lies 0.26 ± 0.05 V from that of the stack with no layer, for an unknown cause. So the zero of these shifts is unsure by about that much, and those from the blank were mostly more negative than the measured ones.", "threshold_shift_of_all_cells_V": {"mean": -0.331, "standard_error": 0.055, "cells": 119, "mean_from_the_stack_with_no_layer": -0.073}, "r2SCAN": {"vacuum_step_hafnia_less_silica_eV": -0.971, "slab_gap_eV": 1.62, "highest_filled_state_shares": {"O": 0.95, "Si": 0.0, "Hf": 0.04, "Ce": 0.0, "Sn": 0.0}, "lowest_empty_state_shares": {"O": 0.04, "Si": 0.0, "Hf": 0.0, "Ce": 0.96, "Sn": 0.0}, "threshold_shift_V": -0.306, "largest_force_left_eV_per_angstrom": 0.118, "dopants": {"Ce": {"effective_coordination_number": 4.89, "oxygen_bond_angstrom": 2.211, "share_of_its_oxygens_on_Si": 0.15, "share_of_its_oxygens_on_Hf": 0.8}, "Sn": {"effective_coordination_number": 4.85, "oxygen_bond_angstrom": 2.011, "share_of_its_oxygens_on_Si": 0.29, "share_of_its_oxygens_on_Hf": 0.47}}, "Si_O_Si_bridges": 44, "oxygens_on_one_Si": 8, "O_O_bonds": 0}, "structure_from_the_learned_potentials": {"cell_angstrom": [10.5, 10.5, 30.0], "elements": "O O O O O O Si O Si Si Si O O O O O Si Si Si O O O O O O Si Si Si O O O Si O O O O Si O O O O Si O O O O Si Si O O Si Si O O Si O O O O O Si Si Si Si O O O Si O O O Si O O Hf O O Hf Hf Hf O O O Hf O O O O Hf O O O Hf O O Hf O O O O Hf O Hf O O Hf O O O O O O Hf Hf Hf O Hf Hf O O O Hf Hf O Hf O O O Hf O Hf O O O O O O O O Hf Hf O O Hf O Ce Sn O O O Ce O O O Sn O O Ce O O O Sn Sn O O O Ce O", "tags": "010001100100101110101101100111011110100001101111011100001100000110101010222211121121122122122121222111221222211122111111122211121211212121222211111111111111111111111111", "positions_angstrom": [[2.609, 7.785, 8.537], [0.834, 4.518, 16.127], [5.663, 5.964, 8.754], [4.306, 8.141, 6.589], [8.296, 1.01, 6.426], [8.71, 9.075, 11.766], [5.636, 9.665, 13.268], [8.242, 5.737, 7.749], [5.286, 4.387, 8.688], [8.755, 2.969, 11.488], [10.488, 8.053, 6.703], [6.395, 3.799, 7.679], [3.156, 2.404, 12.004], [2.153, 3.563, 5.969], [5.08, 4.045, 10.263], [1.365, 9.576, 9.651], [2.234, 3.731, 12.012], [8.825, 5.439, 6.263], [1.289, 7.992, 9.409], [3.838, 4.085, 8.026], [4.758, 1.182, 10.278], [2.798, 5.232, 12.291], [0.274, 1.742, 6.259], [7.488, 3.62, 10.728], [2.682, 7.777, 12.794], [6.728, 1.001, 6.756], [0.624, 3.317, 6.503], [3.086, 8.354, 14.269], [7.546, 7.262, 10.08], [10.475, 0.402, 11.156], [6.477, 1.127, 8.384], [5.743, 0.228, 9.467], [8.978, 3.915, 12.785], [6.917, 9.936, 10.226], [5.686, 2.6, 12.338], [6.797, 8.0, 7.773], [0.77, 3.127, 9.542], [1.538, 8.068, 6.185], [9.853, 0.628, 8.453], [2.889, 5.972, 6.514], [6.051, 10.086, 6.332], [1.814, 6.546, 12.225], [1.475, 1.671, 9.423], [4.785, 4.361, 5.609], [4.584, 0.231, 12.613], [1.664, 4.016, 10.52], [4.537, 1.605, 11.815], [0.495, 0.408, 9.632], [9.567, 6.902, 5.965], [9.864, 2.966, 10.321], [9.26, 0.078, 12.149], [7.318, 8.589, 11.034], [9.976, 4.324, 5.933], [4.895, 9.647, 8.654], [7.15, 6.618, 8.566], [6.222, 2.207, 5.772], [6.137, 5.412, 15.758], [1.268, 7.056, 10.742], [7.487, 4.775, 5.5], [0.604, 3.731, 8.057], [3.409, 4.463, 6.492], [5.507, 8.925, 7.335], [6.265, 3.812, 6.058], [6.112, 3.932, 11.515], [3.177, 7.183, 15.383], [0.049, 7.833, 8.355], [8.907, 5.595, 14.851], [2.859, 7.511, 6.954], [8.374, 1.447, 11.992], [9.984, 9.557, 6.354], [0.18, 0.449, 16.558], [9.77, 0.587, 6.846], [8.839, 3.561, 22.486], [1.846, 8.812, 22.493], [7.089, 10.226, 22.971], [3.589, 1.166, 24.5], [1.827, 4.623, 18.8], [3.66, 0.732, 19.229], [1.792, 3.341, 20.398], [5.341, 2.313, 24.074], [2.009, 9.971, 18.874], [8.732, 4.771, 18.818], [3.595, 8.857, 24.451], [1.786, 8.544, 20.287], [3.664, 5.255, 17.15], [1.842, 6.09, 22.683], [7.092, 6.417, 24.495], [10.407, 7.437, 20.107], [7.091, 4.976, 22.97], [1.842, 3.562, 22.489], [0.189, 7.394, 16.559], [5.344, 3.559, 22.487], [3.59, 10.225, 22.975], [5.913, 8.358, 16.295], [8.841, 8.81, 22.489], [7.013, 5.884, 19.188], [0.092, 6.416, 24.498], [5.34, 0.839, 22.686], [7.091, 1.167, 24.496], [8.606, 9.772, 18.733], [2.396, 3.702, 16.969], [5.387, 4.665, 19.02], [8.84, 2.314, 24.071], [3.592, 3.608, 24.445], [1.197, 3.298, 13.191], [1.843, 7.561, 24.075], [1.842, 0.84, 22.685], [0.09, 1.168, 24.498], [3.593, 6.415, 24.496], [4.582, 8.924, 14.223], [5.244, 7.091, 18.587], [3.533, 4.702, 20.836], [0.091, 10.227, 22.974], [3.592, 4.976, 22.97], [8.793, 8.606, 20.397], [0.034, 9.861, 20.774], [8.104, 1.053, 15.073], [5.355, 3.261, 20.412], [7.152, 4.722, 20.872], [7.052, 7.42, 20.534], [8.672, 8.977, 15.481], [5.342, 7.562, 24.071], [1.841, 2.313, 24.073], [0.09, 8.858, 24.449], [5.31, 8.584, 20.346], [3.638, 9.972, 20.848], [6.85, 10.454, 13.952], [8.841, 0.837, 22.683], [3.566, 5.928, 19.2], [5.34, 8.81, 22.487], [7.046, 0.838, 19.064], [7.083, 10.01, 20.8], [5.342, 6.088, 22.681], [0.179, 2.147, 20.365], [7.089, 8.859, 24.446], [7.346, 0.447, 16.871], [7.091, 3.61, 24.448], [5.305, 1.93, 18.788], [0.088, 3.609, 24.445], [0.091, 4.977, 22.971], [8.842, 7.562, 24.074], [8.842, 6.089, 22.684], [1.998, 7.185, 18.735], [8.921, 3.372, 20.322], [9.867, 2.366, 14.93], [0.035, 6.142, 18.282], [4.844, 6.727, 16.356], [2.642, 2.219, 15.67], [1.844, 9.366, 14.61], [8.762, 1.972, 18.732], [10.276, 8.01, 14.718], [3.557, 2.158, 20.659], [6.191, 8.515, 12.211], [8.247, 7.272, 18.186], [7.22, 4.633, 14.336], [3.617, 7.461, 20.605], [9.753, 10.498, 13.695], [0.102, 0.723, 18.623], [7.114, 2.223, 20.583], [7.196, 2.747, 14.891], [6.266, 5.084, 12.635], [10.358, 4.321, 14.298], [7.587, 8.874, 17.099], [2.19, 2.149, 18.456], [0.571, 6.212, 13.254], [5.334, 9.932, 18.857], [1.162, 1.107, 14.752], [0.103, 4.621, 20.852]]}, "structure_after_r2SCAN": {"cell_angstrom": [10.5, 10.5, 30.0], "elements": "O O O O O O Si O Si Si Si O O O O O Si Si Si O O O O O O Si Si Si O O O Si O O O O Si O O O O Si O O O O Si Si O O Si Si O O Si O O O O O Si Si Si Si O O O Si O O O Si O O Hf O O Hf Hf Hf O O O Hf O O O O Hf O O O Hf O O Hf O O O O Hf O Hf O O Hf O O O O O O Hf Hf Hf O Hf Hf O O O Hf Hf O Hf O O O Hf O Hf O O O O O O O O Hf Hf O O Hf O Ce Sn O O O Ce O O O Sn O O Ce O O O Sn Sn O O O Ce O", "tags": "010001100100101110101101100111011110100001101111011100001100000110101010222211121121122122122121222111221222211122111111122211121211212121222211111111111111111111111111", "positions_angstrom": [[2.609, 7.785, 8.537], [0.758, 4.464, 16.007], [5.663, 5.964, 8.754], [4.306, 8.141, 6.589], [8.296, 1.01, 6.426], [8.703, 9.104, 11.627], [5.639, 9.68, 13.236], [8.242, 5.737, 7.749], [5.286, 4.387, 8.688], [8.745, 3.007, 11.401], [10.488, 8.053, 6.703], [6.395, 3.799, 7.679], [3.231, 2.45, 12.028], [2.153, 3.563, 5.969], [5.076, 4.085, 10.28], [1.355, 9.576, 9.655], [2.304, 3.766, 11.952], [8.825, 5.439, 6.263], [1.287, 7.996, 9.398], [3.838, 4.085, 8.026], [4.708, 1.284, 10.178], [2.841, 5.273, 12.258], [0.274, 1.742, 6.259], [7.498, 3.725, 10.667], [2.663, 7.841, 12.71], [6.728, 1.001, 6.756], [0.624, 3.317, 6.503], [3.068, 8.372, 14.205], [7.517, 7.264, 10.079], [10.515, 0.443, 11.167], [6.477, 1.127, 8.384], [5.697, 0.259, 9.456], [8.95, 3.904, 12.728], [6.794, 9.953, 10.3], [5.774, 2.574, 12.272], [6.797, 8.0, 7.773], [0.82, 3.136, 9.528], [1.538, 8.068, 6.185], [9.853, 0.628, 8.453], [2.889, 5.972, 6.514], [6.051, 10.086, 6.332], [1.834, 6.565, 12.181], [1.496, 1.668, 9.411], [4.785, 4.361, 5.609], [4.65, 0.204, 12.436], [1.775, 4.025, 10.444], [4.586, 1.631, 11.745], [0.504, 0.418, 9.625], [9.567, 6.902, 5.965], [9.914, 3.026, 10.304], [9.202, 0.106, 12.034], [7.266, 8.584, 11.028], [9.976, 4.324, 5.933], [4.895, 9.647, 8.654], [7.15, 6.618, 8.566], [6.222, 2.207, 5.772], [6.172, 5.237, 15.907], [1.25, 7.044, 10.714], [7.487, 4.775, 5.5], [0.604, 3.731, 8.057], [3.409, 4.463, 6.492], [5.507, 8.925, 7.335], [6.265, 3.812, 6.058], [6.135, 3.963, 11.512], [3.16, 7.118, 15.216], [0.049, 7.833, 8.355], [8.89, 5.538, 14.819], [2.859, 7.511, 6.954], [8.338, 1.466, 11.81], [9.984, 9.557, 6.354], [-0.332, 0.318, 16.19], [9.77, 0.587, 6.846], [8.636, 3.232, 22.232], [1.643, 8.484, 22.239], [6.886, 9.897, 22.717], [3.386, 0.838, 24.246], [1.676, 4.364, 18.596], [3.45, 0.444, 18.971], [1.595, 3.033, 20.156], [5.138, 1.984, 23.82], [1.786, 9.709, 18.599], [8.562, 4.502, 18.562], [3.392, 8.529, 24.197], [1.594, 8.285, 20.05], [3.514, 5.054, 16.914], [1.639, 5.762, 22.429], [6.889, 6.088, 24.241], [10.226, 7.135, 19.886], [6.888, 4.647, 22.716], [1.639, 3.234, 22.235], [0.027, 7.365, 16.506], [5.141, 3.23, 22.233], [3.387, 9.896, 22.721], [5.828, 8.132, 16.075], [8.638, 8.481, 22.235], [6.836, 5.581, 18.906], [-0.111, 6.088, 24.244], [5.136, 0.51, 22.432], [6.888, 0.839, 24.242], [8.466, 9.514, 18.517], [2.276, 3.513, 16.784], [5.172, 4.401, 18.796], [8.637, 1.985, 23.817], [3.389, 3.279, 24.191], [1.197, 3.334, 13.054], [1.64, 7.233, 23.821], [1.638, 0.511, 22.431], [-0.113, 0.839, 24.244], [3.39, 6.086, 24.242], [4.493, 9.08, 14.197], [5.044, 6.846, 18.357], [3.339, 4.379, 20.6], [-0.112, 9.898, 22.72], [3.388, 4.647, 22.715], [8.592, 8.285, 20.145], [-0.152, 9.562, 20.515], [8.181, 0.928, 15.086], [5.148, 2.967, 20.164], [6.966, 4.415, 20.592], [6.851, 7.097, 20.281], [8.487, 8.713, 15.202], [5.139, 7.234, 23.817], [1.638, 1.984, 23.819], [-0.113, 8.53, 24.195], [5.126, 8.29, 20.107], [3.406, 9.657, 20.578], [6.858, 10.482, 13.882], [8.638, 0.508, 22.429], [3.378, 5.66, 19.016], [5.136, 8.482, 22.232], [6.83, 0.552, 18.832], [6.884, 9.685, 20.539], [5.139, 5.759, 22.427], [-0.019, 1.844, 20.102], [6.886, 8.53, 24.192], [7.182, 0.186, 16.711], [6.888, 3.281, 24.193], [5.097, 1.658, 18.54], [-0.115, 3.281, 24.19], [-0.112, 4.649, 22.717], [8.639, 7.234, 23.82], [8.639, 5.76, 22.43], [1.819, 6.92, 18.528], [8.716, 3.083, 20.07], [9.918, 2.378, 14.762], [-0.13, 5.872, 18.062], [4.744, 6.536, 16.249], [2.549, 2.096, 15.433], [1.784, 9.319, 14.593], [8.559, 1.713, 18.484], [10.26, 7.97, 14.644], [3.349, 1.839, 20.412], [6.212, 8.456, 12.266], [8.106, 7.04, 18.012], [7.214, 4.522, 14.404], [3.437, 7.156, 20.4], [9.643, 10.476, 13.591], [-0.114, 0.446, 18.368], [6.908, 1.92, 20.342], [7.282, 2.653, 14.966], [6.258, 5.039, 12.714], [10.352, 4.329, 14.16], [7.489, 8.629, 16.878], [1.983, 1.88, 18.19], [0.59, 6.209, 13.206], [5.126, 9.656, 18.625], [1.058, 1.05, 14.486], [-0.094, 4.317, 20.581]]}, "run_times": ["melt and quench of 2 cells with the learned potential PET-MAD, 64 runs (168 atoms): 2,200 to 5,643 s each on 4 vCPUs (AMD EPYC, Intel Xeon).", "r²SCAN relaxation, 127 runs (168 atoms): 482 to 7,716 s each on 16 vCPUs (AMD EPYC, Intel Xeon).", "HSE06 single point, 4 runs (168 atoms): 494 to 1,278 s each on 16 vCPUs (AMD EPYC, Intel Xeon)."]}